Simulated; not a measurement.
{"subject": "A step of wet etching: the Sn–O bond of Sn(CH₃)₂(OH)–OSn(OH)₂CH₃, attacked in water by OH⁻, with 3 further water molecules", "context": "The cluster is a free molecule that stands for one site of a tin-oxo resist, with no lattice to hold it. A metal starts with at most four neighbours here, fewer than it has in many solids, and so may react far more easily than its film. Its levels include its uptake of water, which is taken to be fast, so they aren't like for like with a nonmetal's. It can take up only the case's own few waters, which it shares with any second metal, so it may still have too few. The etchant is met in TMAH, KOH and ammonia baths. Clusters and etchants are crossed systematically, so this needn't be a workable etch, and one step's rate isn't a film's etch rate.", "cluster_smiles": "[CH3][Sn]([OH])([OH])[O:2][Sn:1]([CH3])([CH3])[OH]", "etchant_smiles": "[OH-:3]", "numbered_atoms": "1 is the centre, 2 leaves it, and 3 or an atom like it attacks. Protons on N, O, S and halogens are free to move, so the names are of the starting forms.", "total_charge": -1, "method": {"search": "A learned potential (OrbMol-v2), with a correction for the solvent that we fitted to DFT, searched at random for the complexes, intermediates and saddles, with protons passing directly or by way of the other molecules. It kept only paths on which the named etchant breaks the named bond, though a water may bind the centre too, and which leave the cluster's other bonds whole. So an attack by another of the molecules, on another bond or on a capping group may be faster. It also left out structures with a further bridge to a metal, which can be much lower. Most of that search ran on a quicker network that we taught to copy the potential, which then refined the lowest. A second search tried more of the waters on each metal, and other ways of sharing them and their protons, at the minima and saddles of the likelier paths, and a third did so again at those that then seemed to decide the barrier. DFT converged those that seemed clearly lower, and ωB97M-V chose among them. B3LYP-D4 binds each of a metal's ligands about 10 kJ/mol more weakly than ωB97M-V. That, and its liking for H₃O⁺, were then allowed for in choosing those forms, the paths and the side wells. All structures are closed shells, so no path by way of radicals, or of the solid's own electrons and holes, was searched.", "structures_and_vibrations": "B3LYP-D4 in PySCF, in a C-PCM continuum of water with SMD's radii (but at least 2 Å for metals), then converged the lowest candidates, followed each saddle downhill to both its ends by relaxations in short steps, and gave the vibrations, by differences of its forces. Its basis is def2-SVP on H to F, and def2-TZVP on heavier atoms without the main groups' f functions, with diffuse functions on N, chalcogens and halogens. Every structure, vibration and energy here is from DFT or beyond. ", "energies": "Final energies are single points by PySCF, in the def2-TZVPD basis with density fitting, in SMD's continuum of water at 25 °C, with SMD18's radii for Br and I and at least 2 Å for each metal. Elements past Kr have def2's scalar-relativistic core potentials, and there is no other relativity, no spin–orbit coupling and no counterpoise correction. The second continuum is C-PCM, with 1.2 times the van der Waals radii (1.32 Å for H, and at least 2.4 Å for metals) and no surface tensions. The values in a vacuum are on the same structures. There most ions with two or more negative charges don't bind their last electrons, which only the basis holds in. CCSD(T) is a composite estimate of its basis limit in a vacuum, with ωB97M-V's solvation energy added: Hartree–Fock in quadruple zeta, MP2's correlation extrapolated from triple and quadruple zeta (both by PySCF), and Psi4's DLPNO-CCSD(T) less its local MP2 in triple zeta, with its normal cut-offs, but for a tight one on pairs and looser ones on triples. The bases are jun-cc-pV(n+d)Z for H, B to F and Al to Cl, cc-pwCVnZ for the d block, and aug-cc-pwCVnZ less its highest diffuse shell for the heavier p block, with core potentials from Cu on. The d block's outer cores and the heavier p block's d shells are correlated, and other cores are frozen. On 14 small reactions of ours, the local approximation was 0.014 eV (0.6% of their mean size) from canonical CCSD(T) on average, and at most 0.04 eV (3%), and bound every complex a little too weakly.", "charges_and_bond_orders": "Charges, Wiberg's bond orders (both in intrinsic atomic orbitals) and frontier levels are ωB97M-V's in SMD. Atoms are numbered by their lines in that point's own structure, and angles are in degrees.", "free_energies": "A free energy adds to each method's energy the zero-point and thermal terms of a rigid rotor and harmonic oscillator, with Grimme's free-rotor entropy for soft modes, at 1 mol/L. Each state is the lowest arrangement that was found for it, with no symmetry number or entropy of conformers, so values are for one bond. Changes of conformer and of hydrogen bonds, the moves of protons away from an intermediate's centre or within the reactants' and products' complexes, and a metal's uptake of water are all taken to be fast.", "barriers_and_rates": "The barrier is the largest rise in free energy along the path, from the separate reactants, their complex, or any intermediate that is reached before that rise's top. B3LYP-D4, with estimated thermal terms, judges which minima off the path are so reached. But where such a minimum seemed deep enough to raise the barrier, and its way in lay within about 30 kJ/mol of that top, ωB97M-V at 25 °C settles it for all methods. Every method's barrier is along the path that is lowest by ωB97M-V, which needn't be its own lowest. Rates are Eyring's, with no tunnelling or recrossing. The continuum is that of pure water at 25 °C at every temperature, which is a rough stand-in for a hot or concentrated bath, and its own entropy is counted in the energy. Bringing molecules together costs a gas's entropy here, so a barrier from the separate reactants probably grows too fast with temperature, by roughly 15 kJ/mol in 100 K, and these rates give no reliable activation energy."}, "known_errors": "These calculations missed their check against measurements, in every method. On 31 measured rates of molecules in water, ωB97M-V's barriers are 13 kJ/mol (17%) off on average, which is over a hundredfold in rate. It orders 49 of 53 clearly different pairs of molecules' rates rightly, but its differences are about as far off as the measured ones are large. Against 19 etch rates of Si, Ge and their compounds, each taken as one site's barrier, it's 27 kJ/mol (30%) off, and orders only 16 of 21 clear pairs rightly, so it doesn't predict selectivities. Its 22 activation energies are 30 kJ/mol (51%) too low on average. No molecule tested an oxidation, fluoride's attack on Si, or any bond of Si or Ge but Si–O, and nothing tested HfO₂, ZrO₂, a low-k film or any III–V compound but AlN. For metals, ωB97M-V's barriers are 15 kJ/mol (29%) too low on average for eight exchanges on dissolved Al and Ga. Against nine etch rates of metals' oxides they are 44 (54%) too low, and order only 8 of 14 clear pairs rightly. Water's own path also runs in such a bath, so a barrier above water's doesn't mean that this etchant slows the step. In our own tests, three new searches in place of the one, with an earlier and less thorough way of following them up, moved 102 barriers by 4 kJ/mol (6%) on average, 13 of them by over 10, and by at most 26. Converging and vibrating the structures again in a triple-zeta basis on every atom moved 21 smaller cases' barriers by 1.2 kJ/mol (1.4%) on average, and by at most 4. The forces leave out the grid's response. Adding it, on a finer grid, moved 34 structures' free energies by 0.3 kJ/mol on average (0.4% of a typical barrier), and by at most 3.", "separate_reactants": {"about": "The zero of every level is the cluster alone at 1 mol/L, and the etchant together with its waters at 1 mol/L, each in the continuum. Its metal has taken up no more water there, so the other levels include any that it then binds.", "cluster": {"centre": "Sn2", "centre's_charge": 1.76, "centre's_neighbours": [{"atoms": "Sn2–O5", "group": "O(Sn), which leaves", "length_ang": 2.024, "bond_order": 0.64, "charge": -1.06, "hydrogen_bonds_accepted": 0}, {"atoms": "Sn2–C1", "group": "CH₃", "length_ang": 2.133, "bond_order": 0.83, "charge": -0.88, "angle_from_the_leaving_atom": 107}, {"atoms": "Sn2–C3", "group": "CH₃", "length_ang": 2.133, "bond_order": 0.84, "charge": -0.88, "angle_from_the_leaving_atom": 106}, {"atoms": "Sn2–O4", "group": "OH", "length_ang": 2.053, "bond_order": 0.6, "charge": -0.93, "hydrogen_bonds_accepted": 1, "angle_from_the_leaving_atom": 100}], "highest_filled_eV": -9.97, "lowest_empty_eV": 0.33}, "etchant_with_its_waters": {"molecules": "OH⁻ + 3 H₂O", "highest_filled_eV": -9.85}}, "mechanism": "hydrolysis, in which the metal's uptake of water isn't counted as a step of its own", "lowest_path_found": [{"point": "the reactants' complex", "molecules": "Sn₂C₃H₁₅O₆⁻ + 2 H₂O", "free_energy_at_25_C_kJ_per_mol": {"ωB97M-V": -33.2, "PBE0-D3(BJ)": -17.5, "r²SCAN-D4": -34.9, "LC-ωPBE-D3(BJ)": -23.0, "ωB97M-V in C-PCM": -45.3}, "energy_without_thermal_terms_by_ωB97M-V_kJ_per_mol": -119.0, "centre": "Sn6", "centre's_charge": 1.73, "centre's_neighbours": [{"atoms": "Sn6–O5", "group": "OH(Sn), which leaves", "length_ang": 2.36, "bond_order": 0.26, "charge": -0.9, "hydrogen_bonds_accepted": 0}, {"atoms": "Sn6–C7", "group": "CH₃", "length_ang": 2.142, "bond_order": 0.8, "charge": -0.89, "angle_from_the_leaving_atom": 89}, {"atoms": "Sn6–C8", "group": "CH₃", "length_ang": 2.145, "bond_order": 0.8, "charge": -0.89, "angle_from_the_leaving_atom": 86}, {"atoms": "Sn6–O9", "group": "OH", "length_ang": 2.045, "bond_order": 0.6, "charge": -0.94, "hydrogen_bonds_accepted": 1, "angle_from_the_leaving_atom": 83}, {"atoms": "Sn6–O13", "group": "OH", "length_ang": 2.115, "bond_order": 0.51, "charge": -1.02, "hydrogen_bonds_accepted": 0, "angle_from_the_leaving_atom": 171}]}, {"point": "held point 1", "what": "No lower saddle was found for this part, in which Sn6–O5 breaks. In its place this is the structure relaxed with O5–Sn6 held apart, from which DFT falls to the bonded side when it's let go.", "force_left_on_that_bond_eV_per_ang": 0.05, "free_energy_at_25_C_kJ_per_mol": {"ωB97M-V": -17.3, "PBE0-D3(BJ)": -6.5, "r²SCAN-D4": -19.6, "LC-ωPBE-D3(BJ)": -9.1, "ωB97M-V in C-PCM": -26.8}, "energy_without_thermal_terms_by_ωB97M-V_kJ_per_mol": -93.9, "centre": "Sn6", "centre's_charge": 1.75, "centre's_neighbours": [{"atoms": "Sn6–O5", "group": "OH(Sn), which leaves", "length_ang": 3.648, "bond_order": 0, "charge": -0.96, "hydrogen_bonds_accepted": 0}, {"atoms": "Sn6–C7", "group": "CH₃", "length_ang": 2.133, "bond_order": 0.83, "charge": -0.88, "angle_from_the_leaving_atom": 79}, {"atoms": "Sn6–C8", "group": "CH₃", "length_ang": 2.138, "bond_order": 0.82, "charge": -0.88, "angle_from_the_leaving_atom": 75}, {"atoms": "Sn6–O9", "group": "OH", "length_ang": 2.04, "bond_order": 0.63, "charge": -0.97, "hydrogen_bonds_accepted": 0, "angle_from_the_leaving_atom": 173}, {"atoms": "Sn6–O13", "group": "OH", "length_ang": 2.03, "bond_order": 0.62, "charge": -0.94, "hydrogen_bonds_accepted": 1, "angle_from_the_leaving_atom": 74}]}, {"point": "the products' complex", "molecules": "SnCH₇O₄⁻ + SnC₂H₈O₂ + 2 H₂O", "free_energy_at_25_C_kJ_per_mol": {"ωB97M-V": -23.7, "PBE0-D3(BJ)": -16.7, "r²SCAN-D4": -28.7, "LC-ωPBE-D3(BJ)": -16.6, "ωB97M-V in C-PCM": -32.0}, "energy_without_thermal_terms_by_ωB97M-V_kJ_per_mol": -106.7, "centre": "Sn6", "centre's_charge": 1.74, "centre's_neighbours": [{"atoms": "Sn6–O5", "group": "OH(Sn), which leaves", "length_ang": 4.434, "bond_order": 0, "charge": -1.0, "hydrogen_bonds_accepted": 0}, {"atoms": "Sn6–C7", "group": "CH₃", "length_ang": 2.132, "bond_order": 0.85, "charge": -0.88}, {"atoms": "Sn6–C8", "group": "CH₃", "length_ang": 2.14, "bond_order": 0.83, "charge": -0.88}, {"atoms": "Sn6–O11", "group": "OH", "length_ang": 2.033, "bond_order": 0.63, "charge": -0.94, "hydrogen_bonds_accepted": 1}, {"atoms": "Sn6–O12", "group": "OH", "length_ang": 2.032, "bond_order": 0.64, "charge": -0.94, "hydrogen_bonds_accepted": 1}]}], "barrier": {"at_25_C_kJ_per_mol": {"ωB97M-V": 16.0, "PBE0-D3(BJ)": 11.0, "r²SCAN-D4": 15.3, "LC-ωPBE-D3(BJ)": 13.9, "ωB97M-V in C-PCM": 18.6}, "range_over_the_methods_kJ_per_mol": 7.6, "that_range_as_percent_of_ωB97M-V's_barrier": 48, "by_ωB97M-V_it_runs": "from the reactants' complex to held point 1", "its_parts_by_ωB97M-V_kJ_per_mol": {"energy_in_a_vacuum": 14.9, "the_continuum": 10.3, "zero_point_energy": -5.6, "thermal_enthalpy": 0.6, "minus_T_times_entropy": -4.2}, "the_same_rise_by_the_structures'_B3LYP-D4_kJ_per_mol": 13.6}, "rates": [{"celsius": 25, "barrier_by_ωB97M-V_kJ_per_mol": 16.0, "log10_of_the_rate_per_second_with_1_mol_per_L_of_etchant": {"ωB97M-V": 10.0, "PBE0-D3(BJ)": 10.9, "r²SCAN-D4": 10.1, "LC-ωPBE-D3(BJ)": 10.4, "ωB97M-V in C-PCM": 9.5}}, {"celsius": 80, "barrier_by_ωB97M-V_kJ_per_mol": 15.6, "log10_of_the_rate_per_second_with_1_mol_per_L_of_etchant": {"ωB97M-V": 10.6, "PBE0-D3(BJ)": 11.3, "r²SCAN-D4": 10.6, "LC-ωPBE-D3(BJ)": 10.9, "ωB97M-V in C-PCM": 10.2}}], "net_reaction": {"about": "That bond's reaction with the neutral reagent, between separate molecules in the continuum with no explicit water, each at 1 mol/L but for water, which is pure. Against eight measured equilibria, ωB97M-V's net reactions are 28 kJ/mol (109%) too favourable for the four in which HF replaces a borate's OH, and 6 (47%) off on average for the rest.", "smiles": "O + [CH3][Sn]([CH3])([OH])[O][Sn]([CH3])([OH])[OH] >> [CH3][Sn]([CH3])([OH])[OH] + [CH3][Sn]([OH])([OH])[OH]", "free_energy_at_25_C_kJ_per_mol": {"ωB97M-V": -6.6, "PBE0-D3(BJ)": -5.0, "r²SCAN-D4": -4.5, "LC-ωPBE-D3(BJ)": -5.6, "CCSD(T)": -1.6, "ωB97M-V in C-PCM": -3.3}, "energy_without_thermal_terms_by_ωB97M-V_kJ_per_mol": 23.7}, "starts_in_the_search": 12032, "doubts": ["Some of these results are doubtful; see the notes after them."], "series": ["Sn(OH)–OSn(OH)₂CH₃, with OH or CH₃ on the centre, in which what changes is the number of CH₃ groups on the centre", "Sn(CH₃)₂(OH)–OSn(OH)₂CH₃ with each etchant"], "structures_ang": {"the separate cluster": ["C -0.303 2.762 0.240", "Sn -0.181 1.113 -1.106", "C -0.984 0.934 -3.074", "O 1.833 0.722 -1.176", "O -0.809 -0.524 -0.095", "Sn 0.174 -1.406 1.383", "C -0.379 -3.389 1.895", "O -0.074 -0.210 2.993", "O 2.107 -1.168 0.878", "H 0.204 2.470 1.172", "H 0.192 3.637 -0.204", "H -1.360 2.987 0.442", "H -2.081 0.984 -3.017", "H -0.669 -0.034 -3.487", "H -0.601 1.756 -3.695", "H 2.083 0.279 -2.002", "H 0.272 -3.721 2.714", "H -1.430 -3.380 2.215", "H -0.246 -4.025 1.010", "H 0.105 0.718 2.768", "H 2.148 -0.506 0.146"], "the reactants' complex": ["C 3.519 -1.092 -0.593", "Sn 1.904 0.145 0.065", "O 1.102 0.022 1.936", "O 2.962 1.797 0.826", "O 0.318 -1.242 -0.341", "Sn -2.029 -1.049 -0.186", "C -2.037 -0.187 -2.147", "C -2.018 -3.107 0.419", "O -1.581 0.240 1.336", "O 1.030 1.445 -1.255", "O -0.955 2.667 0.254", "O 1.149 3.508 1.951", "O -4.076 -0.612 0.115", "H 4.272 -0.455 -1.077", "H 3.136 -1.843 -1.297", "H 3.956 -1.585 0.287", "H 1.408 0.767 2.476", "H 1.846 2.923 1.556", "H -1.912 0.901 -2.044", "H -1.211 -0.597 -2.744", "H -2.998 -0.401 -2.636", "H -3.050 -3.472 0.518", "H -1.501 -3.181 1.387", "H -1.479 -3.706 -0.328", "H 0.471 0.954 -1.877", "H 0.346 3.278 1.432", "H -1.285 1.832 0.679", "H -0.262 2.326 -0.361", "H 3.458 2.244 0.124", "H -0.650 0.125 1.640", "H -4.361 -0.870 1.005", "H 0.528 -1.777 -1.121"], "held point 1": ["C 4.008 -1.091 0.384", "Sn 2.184 -0.062 -0.061", "O 1.144 -0.293 1.764", "O 2.150 1.945 0.411", "O 0.670 -1.164 -0.885", "Sn -2.582 -0.526 0.640", "C -2.964 0.049 -1.378", "C -2.007 -2.453 1.367", "O -4.308 0.033 1.574", "O 2.482 0.602 -2.041", "O 0.133 1.751 -2.844", "O -0.400 2.741 -0.262", "O -1.316 0.839 1.450", "H 4.661 -1.082 -0.499", "H 3.766 -2.126 0.665", "H 4.501 -0.584 1.225", "H 0.936 -1.228 1.914", "H 0.553 2.579 -0.057", "H -3.162 1.130 -1.395", "H -2.082 -0.180 -1.991", "H -3.839 -0.502 -1.752", "H -2.134 -2.459 2.459", "H -0.953 -2.626 1.108", "H -2.641 -3.224 0.908", "H 3.171 1.283 -2.072", "H -0.848 2.078 0.326", "H -0.181 2.103 -1.981", "H 0.999 1.331 -2.608", "H 2.092 2.049 1.374", "H -4.322 -0.250 2.501", "H -0.421 0.429 1.606", "H 0.710 -1.093 -1.850"], "the products' complex": ["C -1.562 -3.569 -2.248", "Sn -0.821 -1.858 -1.199", "O -2.187 -0.424 -1.961", "O 0.585 -0.584 -1.969", "O 0.782 -2.846 -0.281", "Sn 1.161 1.125 1.654", "C 1.623 3.097 2.321", "C 1.691 -0.690 2.655", "O -1.590 -1.413 0.657", "O -1.825 2.070 -0.974", "O 1.893 1.078 -0.242", "O -0.854 1.117 1.391", "O 0.674 3.095 -1.679", "H -1.278 -3.483 -3.306", "H -2.658 -3.591 -2.161", "H -1.127 -4.480 -1.815", "H -3.101 -0.698 -1.794", "H 0.143 0.112 -2.480", "H 1.209 3.250 3.328", "H 2.715 3.226 2.343", "H 1.176 3.813 1.617", "H 2.742 -0.928 2.437", "H 1.036 -1.493 2.288", "H 1.552 -0.557 3.738", "H -1.141 -1.963 1.319", "H -1.482 1.828 -0.077", "H 1.456 0.387 -0.803", "H 1.377 -2.220 0.158", "H -1.983 1.178 -1.391", "H -1.156 0.198 1.166", "H 1.202 2.433 -1.168", "H -0.251 2.791 -1.525"]}, "notes_on_the_results": {"doubts": ["The highest point of the climb is held point 1, and no saddle, so the barrier is only a rough one."]}, "run_times": ["search by a learned potential (OrbMol-v2) plus a model of solvation (32 atoms): 789 s on 32 vCPUs (AMD EPYC).", "convergence of saddles, with the descents to their ends, by B3LYP-D4 in C-PCM water, in PySCF (32 atoms): 757 s on 16 vCPUs (AMD EPYC).", "relaxation of the lowest candidates by B3LYP-D4 in C-PCM water, in PySCF, 2 runs (32 atoms): 680 to 743 s each on 16 vCPUs (AMD EPYC, Intel Xeon).", "search by a learned potential (OrbMol-v2) plus a model of solvation, 7 runs (11 to 32 atoms): 76 to 852 s each on 16 vCPUs (AMD EPYC, Intel Xeon).", "vibrations by B3LYP-D4 in C-PCM water, in PySCF, 3 runs (32 atoms): 914 to 1,062 s each on 32 vCPUs (AMD EPYC, Intel Xeon).", "def2-TZVPD single points in PySCF, in four functionals in SMD water, and in ωB97M-V also in C-PCM and a vacuum, 3 runs (32 atoms): 960 to 1,075 s each on 8 vCPUs (AMD EPYC, Intel Xeon).", "relaxation of the lowest candidates by B3LYP-D4 in C-PCM water, in PySCF (21 atoms): 451 s on 8 vCPUs (AMD EPYC).", "vibrations by B3LYP-D4 in C-PCM water, in PySCF (21 atoms): 457 s on 16 vCPUs (AMD EPYC).", "relaxation of the lowest candidates by B3LYP-D4 in C-PCM water, in PySCF, 4 runs (3 to 13 atoms): 17 to 130 s each on 4 vCPUs (AMD EPYC).", "vibrations by B3LYP-D4 in C-PCM water, in PySCF, 4 runs (3 to 13 atoms): 7 to 258 s each on 4 vCPUs (AMD EPYC, Intel Xeon).", "search by a learned potential (OrbMol-v2) plus a model of solvation (3 atoms): 10 s on 4 vCPUs (AMD EPYC).", "def2-TZVPD single points in PySCF, in four functionals in SMD water, and in ωB97M-V also in C-PCM and a vacuum, 5 runs (3 to 21 atoms): 18 to 450 s each on 4 vCPUs (AMD EPYC, Intel Xeon)."]}